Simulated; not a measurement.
{"formula": "CrCo4Al5", "space_group": "P4/mmm", "property": "plasma frequency and Fermi velocity", "method": {"name": "r²SCAN", "program": "The DFT code and BoltzTraP2 26.3.1", "known_error": "In our tests on 28 metals, its plasma frequencies missed the measured ones by 13% in the median and were mostly too high, most of all in the magnets Fe and FeSn, at 1.7 and 2.6 times the measured."}, "notes": ["BoltzTraP2 interpolated the bands from 225 irreducible k-points. The sums over the Fermi surface are at 300 K, without spin–orbit coupling. The plasma frequency is Drude's, unscreened. All electrons are taken to have one mean free path λ, which isn't calculated. Correlations that make electrons heavier are left out.", "These are the figures of the magnetic order that is given, and can change much with that order.", "The remaining notes are on the crystal's structure and ground state.", "r²SCAN puts the magnetic metals Cr, Fe and Co too low in energy beside many of their compounds, so one that has been made can seem unstable, most of all where that element is among its competing phases.", "r²SCAN can give a metal moments that are too large, or that the real one lacks, and can choose the wrong order."], "values": {"plasma_frequency_eV": 2.92, "rms_fermi_velocity_1e5_m_per_s": 4.07, "resistivity_times_mean_free_path_1e-16_ohm_m2": 24.7, "lowest_plasma_frequency_eV": 2.11, "highest_plasma_frequency_eV": 3.25, "resistivity_times_mean_free_path_along_best_axis_1e-16_ohm_m2": 20.0, "resistivity_times_mean_free_path_along_worst_axis_1e-16_ohm_m2": 46.4}, "structure": {"cell": {"a": 2.802, "c": 15.37}, "sites": [["Cr", "1a", 0, 0, 0], ["Co", "2g", 0, 0, 0.2161], ["Co", "2g", 0, 0, 0.4058], ["Al", "1d", 0.5, 0.5, 0.5], ["Al", "2h", 0.5, 0.5, 0.1225], ["Al", "2h", 0.5, 0.5, 0.3114]], "relaxed_in": "r²SCAN", "starting_structure": "a calculated one from the Alexandria database"}, "ground_state": {"method": "r²SCAN", "program": "dft", "energy_above_hull_meV_per_atom": 23, "magnetic_order": "antiferromagnetic"}, "notes_on_the_results": {"notes": ["The plasma frequency is 3.25 eV in the ab plane and 2.11 along c, with a root mean square of 2.92. On their own k-mesh, these sums have 0.24 states per eV and atom at the Fermi level.", "The resistivity times λ is 20.0 × 10⁻¹⁶ Ω m² in the ab plane and 46.4 along c, with a harmonic mean of 24.7."]}, "run_times": {"this_property": ["r²SCAN single point with band energies, 5 runs (20 atoms, 392 k-points, spin-polarised): from 19 s (bands at 44 k-points) to 66 s (bands at 320 k-points) on 16 vCPUs (AMD EPYC), summing to 3.4 min.", "BoltzTraP2, band interpolation and Boltzmann transport, 3 runs (20 atoms, 26 bands): from 5 s (44 irreducible k-points) to 9 s (225 irreducible k-points) on 4 vCPUs (AMD EPYC), summing to 20 s.", "Together these used 56 vCPU-minutes."]}}